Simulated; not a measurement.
{"title": "HF breaking the Si–Si back bond of (*Si)(*SiH)₂SiF, with a second HF as the proton's relay, on Si(110), with one H on each top Si atom", "sort": "cleavage of a back bond", "process": "chemical etching, by neutral molecules or atoms in a vacuum, with no ions, light or solvent", "equation": "(*Si)(*SiH)₂SiF + HF(g) + HF(g) → (*SiH)₂SiF₂ + *SiH + HF(g)", "notation": "A star marks an atom that is bound to the rest of the solid, a dot a dangling bond, and (g) one molecule or atom in the gas.", "surface": "Si(110), with one H on each top Si atom. On the reacting Si atom, F took the place of H.", "molecules": ["HF, hydrogen fluoride"], "series": [{"series": "A molecule breaks one of a surface atom's bonds (the etchant: HF; the surface: Si(110), with one H on each top Si atom; the site: 1; the bond: to *Si (a back bond); the atom's end groups: F; the atom's bonds to the solid: 3)", "what_changes": "the proton's relay", "here": "HF"}, {"series": "A molecule breaks one of a surface atom's bonds (the etchant: HF; the proton's relay: HF; the surface: Si(110), with one H on each top Si atom; the site: 1; the atom's end groups: F; the atom's bonds to the solid: 3; the kind of bond: one to the solid)", "what_changes": "the bond", "here": "to *Si (a back bond)"}, {"series": "A molecule breaks one of a surface atom's bonds (the etchant: HF; the proton's relay: HF; the atom's end groups: F; the atom's bonds to the solid: 3; the kind of bond: one to the solid)", "what_changes": "the surface and its site, and where an atom has unlike bonds the one that breaks", "here": "Si(110), with one H on each top Si atom; site 1; (*Si)(*SiH)₂SiF; bond to *Si (a back bond)"}, {"series": "A molecule breaks one of a surface atom's bonds (the etchant: HF; the proton's relay: HF; the surface: Si(110), with one H on each top Si atom; the site: 1; the atom's end groups at first: F; the kind of bond: one to the solid; the earlier steps' gas: HF)", "what_changes": "the number of earlier steps on that atom, and where an atom has unlike bonds the one that breaks", "here": "0, (*Si)(*SiH)₂SiF, bond to *Si (a back bond)"}], "method": {"slab": "The slab was cut from the bulk crystal, with 5 atomic layers and an H-capped back. The lowest layer and its H are held. For this record DFT relaxed all but the 24 held atoms of the slab's 84 (Si₆₀H₂₃F), in a periodic cell of 11.53 by 10.87 Å at 90° (1.25 nm²) that is 27.5 Å high. The cell's sides and the held atoms' places were set beforehand, with our DFT code, another plane-wave PAW code.", "dft": "Plane-wave PAW DFT in VASP 6.6.1, with a cutoff of 500 eV, a 2×2 mesh of k-points shifted from Γ by 0.5 and 0.5 of a step, Gaussian smearing of 0.01 eV and a dipole correction. Each gas is one molecule in a box, at the same cutoff. The PAW datasets are VASP's F_GW_new, H_GW and Si, whose projectors are applied in real space on slabs. Structures were converged on r²SCAN+rVV10's own forces, to 0.03 eV/Å unless a doubt says otherwise, by our optimiser, in which a learned potential only chooses the next point. Each energy is then a single point from a fresh start, with its total moment held at a whole number. Where a closed shell on a slab had orbitals that polarise easily, or a narrow gap, a start with opposed moments was tried too, and a triplet if that won, if the gap was narrow or, in r²SCAN+rVV10, if one atom had filled and empty levels close together. A molecule with a small gap was tried at other total moments. Other methods began from r²SCAN+rVV10's moments, and on a slab kept an open shell's total. The lowest state is given, and that search can miss a lower one. The values in HSE06-D3(BJ), rev-vdW-DF2 and RPBE are such single points on r²SCAN+rVV10's structures, and not those methods' own minima or saddles. RPBE has no dispersion term, so can put a state that dispersion binds, as it does a large adsorbed molecule, far too high. Short launches in RPBE start each run, seed its spins, and print the charges of r²SCAN+rVV10's orbitals, which they then hold still. Their energies and forces, of which VASP can warn, aren't used. HSE06's exact exchange is on VASP's coarser grid (PRECFOCK = Fast), which by an estimate puts about 1% of such cases off by 0.02 to 0.05 eV, or over 10% of a small value.", "search": "Paths were searched with the potential PET-MAD (PET-MAD-S 1.6, learned from r²SCAN without spin), with D3(BJ) added. From 1 choice of reacting atoms it relaxed 174 poses with the bonds half made, tried to climb from 25 of them to saddles, and drove the bonds from 16 other starts, and found 11 paths, repeats included. 4 of the lowest paths were then tried in DFT. The record gives one that runs downhill from the gas if there is one, and otherwise the lowest, preferring those without side reactions. Each saddle has a negative curvature in DFT, and was followed down on both sides. A lower path, or another reaction altogether, may exist. Any barrier between the gas and the path's start wasn't searched for in DFT. Beside those counts, a second search from 39 new starts, with another learned potential, offered DFT two further paths. The path that is given came from it. The lowest product was also sought by a second search, from new starts.", "clusters": "A value “on a cluster” is the slab's in HSE06-D3(BJ), plus the named method's less HSE06-D3(BJ)'s on H17F3Si7, which is cut from each structure around the reacting atoms, with H on its 13 cut bonds. A gas is its own cluster. Those runs are PySCF's, all-electron and scalar-relativistic (X2C), with density fitting and no counterpoise correction. The functionals are in x2c-TZVPPall with added diffuse functions, and the VV10 and rVV10 terms are evaluated on densities that were converged without them. CCSD(T) is on restricted Hartree–Fock orbitals in x2c-TZVPPall, with a frozen core, and without the empty natural orbitals that MP2 and HSE06 hardly fill. MP2 adds those orbitals and the step to x2c-QZVPPall with diffuse functions, without extrapolating. Whatever the cluster leaves out, such as most of a molecule's binding by dispersion, stays the hybrid's. As a test of the cut, the change from r²SCAN+rVV10 to HSE06-D3(BJ) in the barrier differs by 0.04 eV between cluster and slab, or 2% of that value. In six steps of deposition, ωB97M-V's values on a cluster lay a mean 0.07 eV (6%) from its values on the whole slab in our DFT code, mostly binding more, and 0.19 eV (25%) for one adsorption.", "zero_point_terms": "They are harmonic, from the vibrations of 14 atoms at and around the reacting bonds, with all the others held. DFT's are from central differences of 0.03 Å, which soften the turning of an X–H, so that a free H₂'s or HF's reads up to about 200i cm⁻¹. "}, "known_errors": ["Where 17 saddles from the same search were set against experiments, mostly for small molecules on silicon and metals, r²SCAN+rVV10's energy from the gas was off by 0.38 eV on average (70% of their mean size), and too low in 16. Against seven measured activation energies of eliminations from silanes, halodisilanes and germanes in the gas, r²SCAN+rVV10 with zero-point terms was off by 0.18 eV on average (8%), and missed our mark on the changes between like reactions (0.28 eV off, or about 100% of their mean size). On those molecules ωB97M-V (7%) and CCSD(T) (5%) met our marks. The highest step of one atom's removal didn't predict the measured activation energies of eight whole etches of Si and SiO₂, and missed our mark. Three of those, all by halogens or their atoms, had a stage for which no path to a stable product was found, and the other five were off by 0.8 eV on average (about 80%). These checks, and any counts of repeated searches, are from calculations in our DFT code, another code. The quickest 26 of 28 steps that were searched afresh in both codes had the same sort of outcome, though in one a search found only a part of the path. Their r²SCAN+rVV10 barriers and other energies differed by a mean 0.018 eV (under 2%), and by at most 0.05 eV but for two reaction energies (0.13 and 0.28 eV), whose searches probably found different products. The other 2 weren't compared.", "In a random 44 steps with a whole barrier, a harder search from another seed moved that by a mean 0.04 eV (3%), and lowered no highest saddle by over 0.05 eV, but in two it found only a barrier 0.3 or 0.5 eV (5 or 48%) higher. Of eight with a partial or stray path, it lowered one by 1.05 eV (75% of those barriers' mean). Of 11 with no barrier, it gave a saddle in one. ", "Energies are electronic ones, extrapolated to no smearing, with no zero-point, thermal or entropy terms and no spin–orbit coupling. They hold for this slab and coverage, and the slab's size wasn't varied for this case."], "reacting_bonds": {"mechanism_searched": "The reacting Si atom gains F, and the Si atom from which it parts gains H. The proton goes by way of a second HF, which takes it and gives up one of its own.", "site_and_mechanism": "by a relay", "bonds_to_form": ["Si49–F85", "F87–H86", "Si46–H88"], "bonds_to_break": ["F85–H86", "F87–H88", "Si49–Si46"]}, "outcome": "Two saddles were found on the path. On its path the second molecule reacts by itself, and relays no proton, and the first only takes its place afterwards.", "values": [{"quantity": "barrier", "definition": "The energy of saddle 1 less that of the path's start. It's the path's largest rise from a minimum to a later saddle.", "eV": {"r²SCAN+rVV10": 1.85, "CCSD(T) on a cluster": 2.12, "HSE06-D3(BJ)": 1.98, "rev-vdW-DF2": 1.8, "RPBE": 1.99, "ωB97M-V on a cluster": 1.98}, "agreement": "The slab's 3 methods with dispersion span 0.18 eV, or 10% of r²SCAN+rVV10's value.", "zero_point_term_to_add_eV": {"r²SCAN+rVV10": -0.1}}, {"quantity": "saddle's energy from the gas", "definition": "The energy of saddle 1 less that of the reactants apart. It's negative where the saddle lies below the gas's level.", "eV": {"r²SCAN+rVV10": 1.12, "CCSD(T) on a cluster": 1.52, "HSE06-D3(BJ)": 1.32, "rev-vdW-DF2": 1.12, "RPBE": 1.68, "ωB97M-V on a cluster": 1.34}, "agreement": "The slab's 3 methods with dispersion agree on the sign, and span 0.20 eV, or 18% of r²SCAN+rVV10's value. RPBE, without dispersion, has the same sign as r²SCAN+rVV10.", "zero_point_term_to_add_eV": {"r²SCAN+rVV10": 0.04}}, {"quantity": "reverse barrier", "definition": "The energy of saddle 1 less that of intermediate 1. It's the largest such rise on the way back from the path's end. Each method takes its own largest such value, among the sound states that it calculated, so in RPBE it's from the path's end to saddle 1.", "eV": {"r²SCAN+rVV10": 2.41, "CCSD(T) on a cluster": 2.68, "HSE06-D3(BJ)": 2.34, "rev-vdW-DF2": 2.26, "RPBE": 2.41, "ωB97M-V on a cluster": 2.6}, "agreement": "The slab's 3 methods with dispersion span 0.15 eV, or 6% of r²SCAN+rVV10's value.", "zero_point_term_to_add_eV": {"r²SCAN+rVV10": -0.05}}, {"quantity": "adsorption energy", "definition": "The energy of the path's start less that of the reactants apart. It's negative where the gas binds, before it reacts. Only places near the reacting sites were searched.", "eV": {"r²SCAN+rVV10": -0.74, "CCSD(T) on a cluster": -0.6, "HSE06-D3(BJ)": -0.66, "rev-vdW-DF2": -0.68, "RPBE": -0.31, "ωB97M-V on a cluster": -0.64}, "agreement": "The slab's 3 methods with dispersion agree on the sign, and span 0.08 eV, or 11% of r²SCAN+rVV10's value. RPBE, without dispersion, has the same sign as r²SCAN+rVV10.", "zero_point_term_to_add_eV": {"r²SCAN+rVV10": 0.14}}, {"quantity": "reaction energy", "definition": "The energy of the products apart less that of the reactants apart. It's negative where the step releases energy. The surface after was relaxed from this path's end, and may not be in its lowest form.", "eV": {"r²SCAN+rVV10": -1.01, "CCSD(T) on a cluster": -0.95, "HSE06-D3(BJ)": -0.79, "rev-vdW-DF2": -0.89, "RPBE": -0.65, "ωB97M-V on a cluster": -1.02}, "agreement": "The slab's 3 methods with dispersion agree on the sign, and span 0.22 eV, or 22% of r²SCAN+rVV10's value. RPBE, without dispersion, has the same sign as r²SCAN+rVV10.", "zero_point_term_to_add_eV": {"r²SCAN+rVV10": 0.02}}, {"quantity": "reaction energy before anything leaves", "definition": "The energy of the path's end less that of the reactants apart.", "eV": {"r²SCAN+rVV10": -1.26, "CCSD(T) on a cluster": -1.16, "HSE06-D3(BJ)": -1.02, "rev-vdW-DF2": -1.13, "RPBE": -0.73, "ωB97M-V on a cluster": -1.24}, "agreement": "The slab's 3 methods with dispersion agree on the sign, and span 0.24 eV, or 19% of r²SCAN+rVV10's value. RPBE, without dispersion, has the same sign as r²SCAN+rVV10.", "zero_point_term_to_add_eV": {"r²SCAN+rVV10": 0.08}}, {"quantity": "desorption energy of what leaves", "definition": "The energy of the products apart less that of the path's end. It includes the surface's relaxation afterwards, and no barrier to it was searched for.", "eV": {"r²SCAN+rVV10": 0.26, "CCSD(T) on a cluster": 0.21, "HSE06-D3(BJ)": 0.23, "rev-vdW-DF2": 0.24, "RPBE": 0.08, "ωB97M-V on a cluster": 0.22}, "agreement": "The slab's 3 methods with dispersion agree on the sign, and span 0.03 eV, or 12% of r²SCAN+rVV10's value. RPBE, without dispersion, has the same sign as r²SCAN+rVV10.", "zero_point_term_to_add_eV": {"r²SCAN+rVV10": -0.06}}], "rate_constants": {"about": "log₁₀ of rates in s⁻¹ over one saddle at one site, by harmonic transition-state theory. Each takes its method's energies, and r²SCAN+rVV10's quantum vibrations of the atoms that the zero-point terms cover, with those under 50 cm⁻¹ raised to that. The spread is that of the methods with dispersion. It isn't the whole error, since tunnelling, other paths, anharmonic motion and the other atoms' entropy are left out. None is given where a barrier is too low for the theory, or from a molecule that the method binds by under 3kT. They haven't been checked against measurements, and aren't rates of growth or etching.", "tables": [{"of": "From the path's start over saddle 1. The molecule can desorb instead, so this doesn't rank gases by how readily they react.", "rates": [{"celsius": 25, "log10_per_second": {"r²SCAN+rVV10": -17.1, "CCSD(T) on a cluster": -21.6, "HSE06-D3(BJ)": -19.3, "rev-vdW-DF2": -16.3, "RPBE": -19.4, "ωB97M-V on a cluster": -19.3}, "spread_in_decades": 5.3}, {"celsius": 250, "log10_per_second": {"r²SCAN+rVV10": -4.3, "CCSD(T) on a cluster": -6.9, "HSE06-D3(BJ)": -5.5, "rev-vdW-DF2": -3.9, "RPBE": -5.6, "ωB97M-V on a cluster": -5.6}, "spread_in_decades": 3.0}, {"celsius": 600, "log10_per_second": {"r²SCAN+rVV10": 2.5, "CCSD(T) on a cluster": 1.0, "HSE06-D3(BJ)": 1.8, "rev-vdW-DF2": 2.8, "RPBE": null, "ωB97M-V on a cluster": 1.8}, "spread_in_decades": 1.8}]}, {"of": "Backwards from intermediate 1 over saddle 1. The molecule can desorb instead, so this doesn't rank gases by how readily they react.", "rates": [{"celsius": 25, "log10_per_second": {"r²SCAN+rVV10": -27.1, "CCSD(T) on a cluster": -31.7, "HSE06-D3(BJ)": -25.9, "rev-vdW-DF2": -24.7, "RPBE": null, "ωB97M-V on a cluster": -30.3}, "spread_in_decades": 7.0}, {"celsius": 250, "log10_per_second": {"r²SCAN+rVV10": -9.7, "CCSD(T) on a cluster": -12.4, "HSE06-D3(BJ)": -9.1, "rev-vdW-DF2": -8.4, "RPBE": null, "ωB97M-V on a cluster": -11.6}, "spread_in_decades": 4.0}]}]}, "notes": ["Where two minima follow each other on the path, the saddle between them wasn't located. They can differ in conformation or in bonding.", "A separate search over sites and conformers found no product of this equation alone that lies more than 0.05 eV below this path's."], "states": {"about": "All of these are r²SCAN+rVV10's, unless a key names another method. An atom's number is its place in the cell, and a bonded neighbour is any atom within about 1.3 times the sum of the covalent radii, which at a saddle can be a mere contact. Energies count from the surface before the step, with any arriving gas far away. An imaginary wavenumber is from DFT's curvature along a direction that the optimiser's model gave, so its size is roughly a lower limit. Stiff vibrations are the harmonic ones above 1300 cm⁻¹, of the atoms around the reacting bonds alone. A slab's gap and edges are those of the whole thin slab at its k-points, surface states and underside included, so they aren't the material's own. Those points omit Γ, so they can overstate even the slab's gap, and serve only to compare states. Where a molecule has no bound empty level, its LUMO is a state of its box. The dipole is the whole cell's, and is positive where its positive end is on top. Bader's charges are left out where their basins were doubtful, and on a slab with covalent bonds between like atoms, where their signs can mislead. Hirshfeld's are on another scale, and are usually several times smaller. ", "in_order": [{"state": "the surface before the step", "is": "a minimum", "lengths_Å": {"Si49–Si46": 2.35}, "stiff_vibrations_per_cm": [2147, 2149], "bonded_neighbours_Å": {"Si46": "Si49 2.35, Si28 2.35, Si37 2.35, Si39 2.35", "Si49": "F84 1.62, Si58 2.34, Si56 2.34, Si46 2.35"}, "hirshfeld_charges_e": {"Si46": -0.01, "Si49": 0.18}, "gap_eV": {"r²SCAN+rVV10": 2.08, "HSE06-D3(BJ)": 2.51}, "band_edges_from_the_vacuum_eV": {"r²SCAN+rVV10": {"highest_filled": -5.45, "lowest_empty": -3.37}, "HSE06-D3(BJ)": {"highest_filled": -5.69, "lowest_empty": -3.18}}, "dipole_e_Å": -0.1}, {"state": "the first arriving gas", "is": "a molecule of HF", "lengths_Å": {"F85–H86": 0.92}, "stiff_vibrations_per_cm": [4055], "bonded_neighbours_Å": {"F85": "H86 0.92", "H86": "F85 0.92"}, "hirshfeld_charges_e": {"F85": -0.22, "H86": 0.22}, "homo_lumo_gap_eV": {"r²SCAN+rVV10": 9.72, "HSE06-D3(BJ)": 10.73}}, {"state": "the second arriving gas", "is": "a molecule of HF", "lengths_Å": {"F87–H88": 0.92}, "stiff_vibrations_per_cm": [4055], "bonded_neighbours_Å": {"F87": "H88 0.92", "H88": "F87 0.92"}, "hirshfeld_charges_e": {"F87": -0.22, "H88": 0.22}, "homo_lumo_gap_eV": {"r²SCAN+rVV10": 9.72, "HSE06-D3(BJ)": 10.73}}, {"state": "the path's start", "is": "a minimum", "energy_eV": -0.74, "lengths_Å": {"Si49–F85": 4.78, "F87–H86": 1.67, "Si46–H88": 4.6, "F85–H86": 0.94, "F87–H88": 0.94, "Si49–Si46": 2.35}, "stiff_vibrations_per_cm": [2152, 2173, 3545, 3700], "bonded_neighbours_Å": {"Si46": "Si49 2.35, Si39 2.35, Si37 2.35, Si28 2.36", "Si49": "F84 1.66, Si58 2.34, Si56 2.34, Si46 2.35", "F85": "H86 0.94", "H86": "F85 0.94", "F87": "H88 0.94", "H88": "F87 0.94"}, "hirshfeld_charges_e": {"Si46": -0.01, "Si49": 0.17, "F85": -0.22, "H86": 0.14, "F87": -0.16, "H88": 0.15}, "gap_eV": {"r²SCAN+rVV10": 2.08, "HSE06-D3(BJ)": 2.51}, "dipole_e_Å": -0.37}, {"state": "saddle 1", "is": "a saddle", "energy_eV": 1.12, "lengths_Å": {"Si49–F85": 3.58, "F87–H86": 2.97, "Si46–H88": 2.0, "F85–H86": 0.93, "F87–H88": 1.02, "Si49–Si46": 2.87}, "angles_deg": {"H86–F85–Si49": 38, "Si46–Si49–F85": 125, "F85–H86–F87": 116, "H88–F87–H86": 139, "F87–H88–Si46": 156, "Si49–Si46–H88": 47}, "imaginary_wavenumber_per_cm": 350, "stiff_vibrations_per_cm": [2145, 2152, 2280, 3764], "bonded_neighbours_Å": {"Si46": "Si28 2.37, Si37 2.37, Si39 2.38, Si49 2.87", "Si49": "F84 1.67, F87 1.95, Si56 2.33, Si58 2.33, Si46 2.87", "F85": "H86 0.93", "H86": "F85 0.93", "F87": "H88 1.02, Si49 1.95", "H88": "F87 1.02"}, "hirshfeld_charges_e": {"Si46": -0.04, "Si49": 0.24, "F85": -0.22, "H86": 0.14, "F87": -0.06, "H88": 0.1}, "gap_eV": {"r²SCAN+rVV10": 1.99, "HSE06-D3(BJ)": 2.42}, "dipole_e_Å": -0.35}, {"state": "intermediate 1", "is": "a minimum", "energy_eV": -1.29, "lengths_Å": {"Si49–F85": 3.36, "F87–H86": 3.09, "Si46–H88": 1.5, "F85–H86": 0.93, "F87–H88": 2.37, "Si49–Si46": 3.8}, "stiff_vibrations_per_cm": [2130, 2144, 2154, 3834], "bonded_neighbours_Å": {"Si46": "H88 1.50, Si28 2.33, Si37 2.35, Si39 2.35", "Si49": "F87 1.60, F84 1.63, Si58 2.36, Si56 2.37", "F85": "H86 0.93", "H86": "F85 0.93", "F87": "Si49 1.60", "H88": "Si46 1.50"}, "hirshfeld_charges_e": {"Si46": 0.06, "Si49": 0.33, "F85": -0.21, "H86": 0.16, "F87": -0.18, "H88": -0.09}, "gap_eV": {"r²SCAN+rVV10": 2.11, "HSE06-D3(BJ)": 2.54}, "dipole_e_Å": -0.33, "other_bonds_since_the_reactants": "Si49–F87 formed"}, {"state": "intermediate 2", "is": "a minimum", "energy_eV": -1.26, "lengths_Å": {"Si49–F85": 3.72, "F87–H86": 1.77, "Si46–H88": 1.5, "F85–H86": 0.93, "F87–H88": 2.43, "Si49–Si46": 3.9}, "other_bonds_since_the_reactants": "Si49–F87 formed"}, {"state": "saddle 2", "is": "a saddle", "energy_eV": 0.03, "lengths_Å": {"Si49–F85": 1.93, "F87–H86": 1.15, "Si46–H88": 1.52, "F85–H86": 1.15, "F87–H88": 2.61, "Si49–Si46": 3.67}, "angles_deg": {"H86–F85–Si49": 78, "Si46–Si49–F85": 78, "F85–H86–F87": 137, "H88–F87–H86": 79, "F87–H88–Si46": 129, "Si49–Si46–H88": 3}, "imaginary_wavenumber_per_cm": 473, "stiff_vibrations_per_cm": [1830, 1978, 2134, 2135], "bonded_neighbours_Å": {"Si46": "H88 1.52, Si39 2.35, Si37 2.35, Si28 2.35", "Si49": "F84 1.60, F85 1.93, F87 1.93, Si58 2.39, Si56 2.39", "F85": "H86 1.15, Si49 1.93", "H86": "F87 1.15, F85 1.15", "F87": "H86 1.15, Si49 1.93", "H88": "Si46 1.52"}, "hirshfeld_charges_e": {"Si46": 0.07, "Si49": 0.32, "F85": -0.13, "H86": 0.14, "F87": -0.13, "H88": -0.09}, "gap_eV": {"r²SCAN+rVV10": 2.06, "HSE06-D3(BJ)": 2.49}, "dipole_e_Å": -0.22}, {"state": "the path's end", "is": "a minimum", "energy_eV": -1.26, "lengths_Å": {"Si49–F85": 1.63, "F87–H86": 0.93, "Si46–H88": 1.5, "F85–H86": 1.76, "F87–H88": 4.58, "Si49–Si46": 3.9}, "stiff_vibrations_per_cm": [2133, 2145, 2148, 3842], "bonded_neighbours_Å": {"Si46": "H88 1.50, Si28 2.34, Si37 2.35, Si39 2.35", "Si49": "F84 1.60, F85 1.63, Si58 2.36, Si56 2.37", "F85": "Si49 1.63", "H86": "F87 0.93", "F87": "H86 0.93", "H88": "Si46 1.50"}, "hirshfeld_charges_e": {"Si46": 0.06, "Si49": 0.34, "F85": -0.15, "H86": 0.15, "F87": -0.22, "H88": -0.09}, "gap_eV": {"r²SCAN+rVV10": 2.11, "HSE06-D3(BJ)": 2.54}, "dipole_e_Å": -0.48}, {"state": "the surface after the step", "is": "a minimum", "lengths_Å": {"Si49–F85": 1.6, "Si46–H88": 1.49, "Si49–Si46": 3.89}, "stiff_vibrations_per_cm": [2142, 2142, 2156], "bonded_neighbours_Å": {"Si46": "H88 1.49, Si28 2.33, Si39 2.34, Si37 2.34", "Si49": "F85 1.60, F84 1.60, Si58 2.37, Si56 2.37", "F85": "Si49 1.60", "H88": "Si46 1.49"}, "hirshfeld_charges_e": {"Si46": 0.06, "Si49": 0.34, "F85": -0.18, "H88": -0.08}, "gap_eV": {"r²SCAN+rVV10": 2.11, "HSE06-D3(BJ)": 2.55}, "band_edges_from_the_vacuum_eV": {"r²SCAN+rVV10": {"highest_filled": -5.69, "lowest_empty": -3.58}, "HSE06-D3(BJ)": {"highest_filled": -5.94, "lowest_empty": -3.39}}, "dipole_e_Å": -0.25}, {"state": "the leaving gas", "is": "a molecule of HF", "lengths_Å": {"F87–H86": 0.92}, "stiff_vibrations_per_cm": [4047], "bonded_neighbours_Å": {"H86": "F87 0.92", "F87": "H86 0.92"}, "hirshfeld_charges_e": {"H86": 0.22, "F87": -0.22}, "homo_lumo_gap_eV": {"r²SCAN+rVV10": 9.72, "HSE06-D3(BJ)": 10.73}}]}, "structures": {"about": "Positions in Å of the reacting groups and the atoms that hold them, with the vacuum along +z. The minima and saddles are r²SCAN+rVV10's. The slab is periodic in its plane, so two bonded atoms may be printed a cell apart.", "the path's start": "Si28 5.77 4.08 11.04; Si37 3.84 1.36 12.96; Si39 7.70 1.36 12.96; Si46 5.77 2.70 12.95; Si49 5.78 4.13 14.81; Si56 3.83 5.43 14.87; Si58 7.71 5.45 14.87; F84 5.80 3.17 16.17; F85 9.26 5.11 17.93; H86 8.64 4.42 18.05; F87 7.50 3.20 18.09; H88 6.86 3.17 17.40", "saddle 1": "Si28 5.77 4.09 11.08; Si37 3.88 1.38 12.96; Si39 7.66 1.38 12.96; Si46 5.77 2.81 13.07; Si49 5.76 4.52 15.37; Si56 3.72 5.53 14.88; Si58 7.82 5.52 14.89; F84 5.74 4.82 17.00; F85 8.06 4.32 18.10; H86 7.18 4.53 17.89; F87 5.79 2.68 16.02; H88 5.80 2.44 15.03", "saddle 2": "Si28 5.77 4.08 11.02; Si37 3.83 1.34 12.97; Si39 7.71 1.34 12.97; Si46 5.77 2.66 12.89; Si49 5.76 4.72 15.93; Si56 3.75 5.59 14.98; Si58 7.78 5.59 14.98; F84 5.76 5.33 17.41; F85 6.83 3.20 16.46; H86 5.76 2.81 16.63; F87 4.70 3.19 16.45; H88 5.77 3.57 14.10", "the path's end": "Si28 5.77 4.08 11.01; Si37 3.84 1.34 12.96; Si39 7.69 1.34 12.96; Si46 5.76 2.67 12.87; Si49 5.77 5.01 15.99; Si56 3.71 5.61 15.01; Si58 7.83 5.62 15.00; F84 5.77 5.78 17.39; F85 5.78 3.45 16.47; H86 4.56 2.84 17.59; F87 3.78 2.67 18.07; H88 5.76 3.59 14.05"}, "run_times": ["search for the step's paths with the learned potential PET-MAD and D3(BJ) (88 atoms): 3,228 s on 16 vCPUs (AMD EPYC).", "starts for a second search with the learned potential PET-MAD and D3(BJ) (88 atoms): 397 s on 8 vCPUs (AMD EPYC).", "searches for saddles and their ends with a learned potential, and not DFT (88 atoms): 102 s on one shared H100.", "single points on a second search's paths with the learned potential PET-MAD and D3(BJ) (88 atoms): 88 s on 4 vCPUs (AMD EPYC).", "search for the lowest product with the learned potential PET-MAD and D3(BJ), 2 runs (86 to 88 atoms): 193 to 208 s each on 16 vCPUs (AMD EPYC).", "first guesses at the step's saddles with the learned potential PET-MAD and D3(BJ) (86 atoms): 248 s on 16 vCPUs (AMD EPYC).", "relaxations with a learned potential, and not DFT (86 atoms): 36 s on one shared H100.", "checks of the proposed structures with the learned potential PET-MAD and D3(BJ) (86 atoms): 27 s on 8 vCPUs (AMD EPYC).", "single points of a molecule or a capped cluster in HSE06-D3(BJ), ωB97M-V, r²SCAN+rVV10, in a triple-zeta basis, in PySCF, 4 runs (2 to 25 atoms): 6 to 210 s each on 8 vCPUs (AMD EPYC, Intel Xeon).", "CCSD(T) of a molecule or a capped cluster in a triple-zeta basis, with MP2 in a quadruple-zeta one, in PySCF, 7 runs (23 to 27 atoms): 847 to 2,573 s each on 16 vCPUs (AMD EPYC, Intel Xeon).", "CCSD(T) of a molecule or a capped cluster in a triple-zeta basis, with MP2 in a quadruple-zeta one, in PySCF, 2 runs (2 atoms): 6 to 10 s each on 8 vCPUs (AMD EPYC).", "single points of a molecule or a capped cluster in HSE06-D3(BJ), ωB97M-V, r²SCAN+rVV10, in a triple-zeta basis, in PySCF, 5 runs (27 atoms): 170 to 219 s each on 16 vCPUs (AMD EPYC, Intel Xeon)."]}